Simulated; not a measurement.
{"formula": "KHgICl2", "space_group": "P2_1/m", "property": "Bader charges", "method": {"name": "r²SCAN+rVV10, with Bader's analysis of the density", "program": "our DFT code", "known_error": "In our tests on over 100 crystals, our DFT code's and VASP's mean charges of an element differed by 0.01 e in the median, and by about 0.3 e at most, in perchlorates, where our DFT code's match a calculation with all the electrons."}, "notes": ["Sites are numbered by element in the order of the structure's list, and are given only where an element's atoms differ by 0.05 e or more.", "A Bader charge is not an oxidation state: in a salt it's usually smaller, and in an alloy it also counts how the atoms share the space.", "Our own script averages the atoms' charges, and gives any maximum of the density on a bond between two like atoms of a non-metal or metalloid to those atoms.", "The values leave out spin–orbit coupling.", "The remaining notes are on the crystal's structure and ground state.", "The gap of a halide in r²SCAN+rVV10 is typically 25 to 35% too narrow, by our tests.", "With spin–orbit coupling a gap in r²SCAN+rVV10 is usually too narrow, so it needn't be nearer the real one than the gap without."], "values": {"mean_charges_e": {"K": 0.86, "Hg": 0.7, "I": -0.34, "Cl": -0.61}, "charges_of_unlike_sites_e": {"Cl1": -0.66, "Cl2": -0.57}, "mean_basin_volumes_Å3": {"K": 22.7, "Hg": 24.9, "I": 55.4, "Cl": 31.7}}, "structure": {"cell": {"a": 7.428, "b": 5.862, "c": 7.868, "beta": 88.57}, "sites": [["K", "2e", 0.2439, 0.25, 0.1306], ["Hg", "2e", 0.1205, 0.25, 0.6475], ["I", "2e", 0.4682, 0.25, 0.7222], ["Cl", "2e", 0.8966, 0.25, 0.8992], ["Cl", "2e", 0.9237, 0.25, 0.3936]], "relaxed_in": "r²SCAN+rVV10", "starting_structure": "a calculated one from the Alexandria database"}, "ground_state": {"method": "r²SCAN+rVV10", "program": "our DFT code", "energy_above_hull_meV_per_atom": 58, "magnetic_order": "none"}, "notes_on_the_results": {"notes": ["The basins leave out 3% of the cell, where the density is under 0.001 electrons per bohr³."]}, "run_times": {"this_property": ["Our DFT code, r²SCAN+rVV10 single point with Bader charges (10 atoms, 120 k-points): 12 s on 16 vCPUs (Intel Xeon)."]}}